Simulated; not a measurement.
{"formula": "BaSrHfO4", "space_group": "I4mm", "property": "Bader charges", "method": {"name": "r²SCAN, with Bader's analysis of the density", "program": "our DFT code", "known_error": "In our tests on over 100 crystals, our DFT code's and VASP's mean charges of an element differed by 0.01 e in the median, and by about 0.3 e at most, in perchlorates, where our DFT code's match a calculation with all the electrons."}, "notes": ["A Bader charge is not an oxidation state: in a salt it's usually smaller, and in an alloy it also counts how the atoms share the space.", "Our own script averages the atoms' charges, and gives any maximum of the density on a bond between two like atoms of a non-metal or metalloid to those atoms.", "The values leave out spin–orbit coupling.", "The remaining notes are on the crystal's structure and ground state.", "The gap in r²SCAN is typically 20 to 30% too narrow, by our tests."], "structure": {"cell": {"a": 4.129, "c": 13.122}, "sites": [["Ba", "2a", 0, 0, 0], ["Sr", "2a", 0, 0, 0.2946], ["Hf", "2a", 0, 0, 0.6508], ["O", "2a", 0, 0, 0.4883], ["O", "2a", 0, 0, 0.8088], ["O", "4b", 0, 0.5, 0.1545]], "relaxed_in": "r²SCAN", "starting_structure": "a calculated one from the Alexandria database"}, "values": {"mean_charges_e": {"Ba": 1.53, "Sr": 1.61, "Hf": 2.65, "O": -1.45}, "mean_basin_volumes_Å3": {"Ba": 23.5, "Sr": 17.9, "Hf": 9.6, "O": 15.2}}, "ground_state": {"method": "r²SCAN", "program": "our DFT code", "energy_above_hull_meV_per_atom": 43, "magnetic_order": "none"}, "run_times": {"this_property": ["Our DFT code, r²SCAN single point with Bader charges (7 atoms, 400 k-points): 12 s on 4 vCPUs (AMD EPYC)."]}}